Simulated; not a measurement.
{"formula": "CrCo", "space_group": "Pm-3m", "property": "relaxed structure and formation energy", "method": {"name": "r²SCAN", "program": "dft", "known_error": "On magnetic metals in our tests, it missed measured formation enthalpies by 0.08 eV per atom and volumes by 2% on average. Its competing phases and elements may have used any of our builds. Put on one zero, their energies agreed within 0.13 meV per atom in nine of ten, but about one magnetic run in fifty ended in another state."}, "notes": ["A learned potential took the relaxation's first steps, and DFT finished it. No distortion of lower symmetry was looked for, except any that an order of spins or orbitals brings, so the crystal may be unstable against one.", "The hull is built from a list of measured and predicted phases of these elements, in the same method. Most of those were relaxed by a learned potential and then loosely by DFT, which in a few left the potential's cell as it was.", "In our tests the cohesive energies of 22 transition metals missed by 0.4 eV per atom on average, and a compound carries its elements' errors in proportion.", "The states at the Fermi level are averaged over about 0.1 eV.", "The relaxed crystal is itself among the listed phases, one from the Materials Project.", "r²SCAN puts the magnetic metals Cr, Fe and Co too low in energy beside many of their compounds, so one that has been made can seem unstable, most of all where that element is among its competing phases. In our tests, the formation energies of CoSb, Co₂P, Zr₂Co, HfCo₂, FeGe, FeSi and Cr₃Si lay about 0.1 to 0.2 eV per atom above measured ones, but those of Pt's alloys with Cr or Fe (CrPt₃, FePt, FePt₃ and Fe₃Pt) lay about as far below.", "r²SCAN can give a metal moments that are too large, or that the real one lacks, and can choose the wrong order."], "caution": "Some of these results are doubtful; see the notes after them.", "structure": {"cell": {"a": 2.835}, "sites": [["Cr", "1a", 0, 0, 0], ["Co", "1b", 0.5, 0.5, 0.5]], "relaxed_in": "r²SCAN", "before_relaxation": {"source": "a calculated one from the Open Quantum Materials Database", "space_group": "Pmma", "cell": {"a": 4, "b": 2.482, "c": 4.315}, "sites": [["Cr", "2e", 0.25, 0, 0.1727], ["Co", "2f", 0.25, 0.5, 0.6733]]}}, "values": {"formation_energy_eV_per_atom": 0.179, "energy_above_hull_meV_per_atom": 179, "cohesive_energy_eV_per_atom": 3.93, "band_gap_eV": 0.0, "states_at_fermi_level_per_eV_per_atom": 0.6, "unenhanced_sommerfeld_coefficient_mJ_per_K2_per_mol_of_atoms": 1.42, "density_g_per_cm3": 8.09, "volume_Å3_per_atom": 11.39, "magnetic_order": "ferromagnetic", "kind_of_order_is_decided_in_this_method": true, "net_moment_μB_per_formula_unit": 3.04, "dimensions_of_bonding": 3, "is_polar": false, "nearest_neighbours_Å": {"Cr–Co": 2.46}, "neighbours": {"Cr": "8 Co at 2.46 Å and 6 Cr at 2.83 Å", "Co": "8 Cr at 2.46 Å and 6 Co at 2.83 Å"}, "lowest_mixture_of_other_formulas": [{"formula": "Co", "share_of_atoms": 0.5}, {"formula": "Cr", "share_of_atoms": 0.5}], "energy_above_that_mixture_meV_per_atom": 179}, "notes_on_the_results": {"notes": ["The crystal's relaxation moved far from the starting structure.", "The crystal's relaxation began in space group Pmma with 4 atoms in the primitive cell, and ended within 0.03 Å of the higher symmetry of space group Pm-3m.", "The formation energy is relative to antiferromagnetic bcc Cr and ferromagnetic fcc Co (lower in r²SCAN than its usual form).", "Learned potentials relaxed some other structures of this formula and put them higher, and DFT didn't calculate them. The nearest are in space groups R-3m and P4/mmm, and are estimated to lie about 85 and 100 meV per atom higher."]}, "run_times": {"relaxation_and_ground_state": ["The learned potential PET-OMat, first guess at the structure, which DFT may not use (4 atoms): 10 s on 4 vCPUs (Intel Xeon).", "r²SCAN single point, 35 runs: from 7 s (4 atoms, 200 k-points, spin-polarised) to 40 s (8 atoms, 504 k-points, spin-polarised, light settings) on 4 vCPUs (Intel Xeon), summing to 13 min.", "r²SCAN single point, 10 runs (8 atoms, spin-polarised, light settings): from 7 s (504 k-points) to 17 s (576 k-points) on 16 vCPUs, summing to 1.7 min.", "r²SCAN relaxation, 2 runs (4 atoms): 13 s (784 k-points, spin-polarised, 2 steps) and 18 s (896 k-points, 6 steps) on 4 vCPUs (Intel Xeon).", "r²SCAN relaxation, 11 runs: from 7 s (4 atoms, 784 k-points, spin-polarised, 5 steps) to 36 s (4 atoms, 784 k-points, spin-polarised, 8 steps) on 16 vCPUs, summing to 3.6 min.", "r²SCAN single point, 2 runs (4 atoms, spin-polarised, light settings): 56 s (900 k-points) and 3.5 min (924 k-points) on 4 vCPUs (Intel Xeon).", "r²SCAN relaxation, 9 runs (spin-polarised): from 30 s (8 atoms, 420 k-points, 5 steps) to 1.7 min (4 atoms, 4,368 k-points, 7 steps) on 4 vCPUs (Intel Xeon), summing to 9.5 min.", "r²SCAN single point, 32 runs: from 12 s (4 atoms, 1,008 k-points, spin-polarised, light settings) to 76 s (8 atoms, 2,304 k-points, spin-polarised) on 4 vCPUs (Intel Xeon), summing to 15 min.", "r²SCAN single point with band energies (2 atoms, 9,248 k-points, bands at 693 k-points, spin-polarised): 44 s on 4 vCPUs (Intel Xeon).", "Together these used 4.3 vCPU-hours."]}}